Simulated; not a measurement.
{"formula": "CdIn6Br8", "space_group": "R-3", "property": "Bader charges", "method": {"name": "r²SCAN+rVV10, with Bader's analysis of the density", "program": "our DFT code", "known_error": "In our tests on over 100 crystals, our DFT code's and VASP's mean charges of an element differed by 0.01 e in the median, and by about 0.3 e at most, in perchlorates, where our DFT code's match a calculation with all the electrons."}, "notes": ["A Bader charge is not an oxidation state: in a salt it's usually smaller, and in an alloy it also counts how the atoms share the space.", "Our own script averages the atoms' charges, and gives any maximum of the density on a bond between two like atoms of a non-metal or metalloid to those atoms.", "The remaining notes are on the crystal's structure and ground state.", "The gap of a halide in r²SCAN+rVV10 is typically 25 to 35% too narrow, by our tests."], "caution": "The crystal's structure or ground state is in some doubt; see the notes after the results.", "values": {"mean_charges_e": {"Cd": 1.07, "In": 0.72, "Br": -0.67}, "mean_basin_volumes_Å3": {"Cd": 16.6, "In": 31.4, "Br": 36.0}}, "structure": {"cell": {"a": 9.751, "c": 18.349}, "sites": [["Cd", "3a", 0, 0, 0], ["In", "18f", 0.0145, 0.397, 0.9208], ["Br", "6c", 0, 0, 0.3006], ["Br", "18f", -0.0148, 0.2264, 0.0851]], "relaxed_in": "r²SCAN+rVV10", "starting_structure": "a calculated one from the Alexandria database"}, "ground_state": {"method": "r²SCAN+rVV10", "program": "our DFT code", "energy_above_hull_meV_per_atom": 45, "magnetic_order": "none"}, "notes_on_the_results": {"notes": ["The basins leave out 2% of the cell, where the density is under 0.001 electrons per bohr³.", "The remaining notes are on the crystal's structure and ground state.", "The crystal's relaxation moved far from the starting structure."]}, "run_times": {"this_property": ["Our DFT code, r²SCAN+rVV10 single point with Bader charges (15 atoms, 80 k-points): 25 s on 16 vCPUs (Intel Xeon)."]}}